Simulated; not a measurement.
{"formula": "LiRaSb", "space_group": "P6_3/mmc", "property": "relaxed structure and formation energy", "method": {"name": "r²SCAN+rVV10", "program": "dft", "known_error": "On compounds with a large volume per atom in our tests, it missed measured formation enthalpies by 0.06 eV per atom and volumes by 1.7% on average."}, "notes": ["A learned potential took the relaxation's first steps, and DFT finished it. No distortion of lower symmetry was looked for, except any that an order of spins or orbitals brings, so the crystal may be unstable against one.", "The values with spin–orbit coupling rest on a further run, with no atom moved. All the others leave it out.", "The hull is built from a list of measured and predicted phases of these elements, in the same method. Most of those were relaxed by a learned potential and then loosely by DFT, which in a few left the potential's cell as it was.", "The formation energy is relative to bcc Li, bcc Ra and rhombohedral Sb.", "Nearly all the compounds of Ra from which the hull is built are copies of like elements' compounds, so a missing competing phase is likelier than usual.", "Radium has no stable isotope, so this crystal is radioactive.", "The gap in r²SCAN+rVV10 is typically 20 to 30% too narrow, by our tests.", "With spin–orbit coupling a gap in r²SCAN+rVV10 is usually too narrow, so it needn't be nearer the real one than the gap without."], "structure": {"cell": {"a": 4.97, "c": 9.514}, "sites": [["Li", "2c", "1/3", "2/3", 0.25], ["Ra", "2a", 0, 0, 0], ["Sb", "2d", "1/3", "2/3", 0.75]], "relaxed_in": "r²SCAN+rVV10", "before_relaxation": {"source": "a guess, made by putting other elements into another crystal's structure, with its cell estimated from like compounds, by learned potentials and a fit to DFT's volumes", "space_group": "P6_3/mmc", "cell": {"a": 4.969, "c": 9.915}, "sites": [["Li", "2c", "1/3", "2/3", 0.25], ["Ra", "2a", 0, 0, 0], ["Sb", "2d", "1/3", "2/3", 0.75]]}}, "values": {"formation_energy_eV_per_atom": -1.053, "energy_above_hull_meV_per_atom": 0, "cohesive_energy_eV_per_atom": 3.08, "band_gap_eV": 1.21, "gap_is_direct": true, "least_direct_gap_eV": 1.21, "density_g_per_cm3": 5.79, "volume_Å3_per_atom": 33.92, "magnetic_order": "none", "formation_energy_with_spin_orbit_eV_per_atom": -1.057, "band_gap_with_spin_orbit_eV": 1.01, "least_direct_gap_with_spin_orbit_eV": 1.01, "dimensions_of_bonding": 3, "is_polar": false, "nearest_neighbours_Å": {"Li–Sb": 2.87, "Li–Ra": 3.73}, "neighbours": {"Li": "3 Sb at 2.87 Å and 6 Ra at 3.73 Å", "Ra": "6 Li at 3.73 Å and 6 Sb at 3.73 Å", "Sb": "3 Li at 2.87 Å and 6 Ra at 3.73 Å"}, "lowest_mixture_of_other_formulas": [{"formula": "Li4RaSb2", "space_group": "R-3m", "share_of_atoms": 0.583, "formation_energy_eV_per_atom": -0.879, "structure_is_by_analogy": true}, {"formula": "Ra3Sb2", "space_group": "I-42d", "share_of_atoms": 0.417, "formation_energy_eV_per_atom": -1.151, "structure_is_by_analogy": true}], "energy_above_that_mixture_meV_per_atom": -61}, "notes_on_the_results": {"notes": ["Another structure of this formula, one built by analogy with a form of LiSrSb, in space group Pnma, lies 17 meV per atom above the crystal.", "The relaxed crystal is itself among the listed phases, one built by analogy with a form of LiBaSb.", "No moments survive from a start with parallel spins.", "The band gap is direct, at Γ."]}, "run_times": {"relaxation_and_ground_state": ["The learned potential PET-MAD, first guess at the structure, which DFT may not use (6 atoms): 10 s on 4 vCPUs (Intel Xeon).", "r²SCAN+rVV10 single point, 3 runs (6 atoms): from 5 s (32 k-points) to 27 s (75 k-points, spin-polarised) on 4 vCPUs, summing to 45 s.", "r²SCAN+rVV10 relaxation (6 atoms, 108 k-points, 4 steps): 42 s on 4 vCPUs (AMD EPYC).", "r²SCAN+rVV10 single point with band energies, 2 runs (6 atoms, 75 k-points): 6 s (bands at 18 k-points) and 15 s (bands at 56 k-points) on 4 vCPUs (AMD EPYC).", "r²SCAN+rVV10+SOC single point with band energies (6 atoms, 32 k-points, bands at 8 k-points): 26 s on 4 vCPUs (AMD EPYC).", "r²SCAN+rVV10+SOC single point with band energies (6 atoms, 32 k-points, with a search for the band edges over many further k-points): 57 s on 16 vCPUs (Intel Xeon).", "Together these used 25 vCPU-minutes."]}}